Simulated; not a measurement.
{"material": "amorphous SiO₂/largely crystalline HfO₂ with an oxide layer of 75% Th and 25% Mg", "family": "dipole layers between amorphous silica and largely crystalline hafnia", "design": {"dopant": "Th", "codopant": "Mg", "share": 25}, "added_cations_1e14_per_cm2": {"Mg": 1.81, "Th": 5.44}, "method": "Learned potentials made this structure. NEP89 quenched the two films, and PET-MAD relaxed them, and then, with every mass set to 25 u, melted the middle of the stack at 5000 K, held it at 3200 K for 4.5 ps, cooled it to 1400 K in 9 ps and then to 100 K, and relaxed it. r²SCAN at 500 eV (PAW, Γ point, dipole correction) then relaxed it for up to 12 steps, towards 0.12 eV/Å. Atoms tagged 0 stayed where the potentials put them, and those tagged 2 moved as one body. The undoped stacks' and crystalline oxides' values were calculated beforehand in the DFT code, with the same PAW files. A threshold shift is the vacuum step of a blank, which is the same stack with a layer of HfO₂, less this stack's.", "check_against_measurements": "This method missed its check: for six elements, differences between mean shifts were 0.32 V off, where 0.25 was allowed and predicting no change gives 0.44. That supports a large change's direction, and not its size. The other quantities are unchecked. No measured shift was compared for Th.", "limits": "There is no silicon channel, gate metal or fixed charge, and the layer was put at the interface by hand. The potentials have no explicit long-range electrostatics. PET-MAD's energies favour large dipoles more than r²SCAN's do, so it probably exaggerates differences between layers. The slab's free faces can set its gap. The melt's height is fixed by an assumed volume for each oxide, which the added thickness mostly repeats.", "note": "This is one small glass. Its step scatters from glass to glass by 0.6 to 1.2 V, depending on the layer, so only the mean of many is a prediction. A state's shares are as the DFT code divides it among the atoms, and another division would give other shares.", "zero_of_the_shifts": "The blank only adds HfO₂ to HfO₂, which should shift nothing, yet its vacuum step lies 0.26 ± 0.05 V from that of the stack with no layer, for an unknown cause. So the zero of these shifts is unsure by about that much, and those from the blank were mostly more negative than the measured ones.", "threshold_shift_of_all_cells_V": {"mean": -0.426, "standard_error": 0.066, "cells": 126, "mean_from_the_stack_with_no_layer": -0.151}, "r2SCAN": {"vacuum_step_hafnia_less_silica_eV": -0.595, "slab_gap_eV": 4.308, "highest_filled_state_shares": {"O": 0.94, "Si": 0.0, "Hf": 0.04, "Th": 0.02, "Mg": 0.0}, "lowest_empty_state_shares": {"O": 0.41, "Si": 0.01, "Hf": 0.32, "Th": 0.24, "Mg": 0.01}, "threshold_shift_V": 0.141, "largest_force_left_eV_per_angstrom": 0.062, "dopants": {"Mg": {"effective_coordination_number": 3.94, "oxygen_bond_angstrom": 1.998, "share_of_its_oxygens_on_Si": 0.71, "share_of_its_oxygens_on_Hf": 0.0}, "Th": {"effective_coordination_number": 6.31, "oxygen_bond_angstrom": 2.388, "share_of_its_oxygens_on_Si": 0.33, "share_of_its_oxygens_on_Hf": 0.6}}, "Si_O_Si_bridges": 42, "oxygens_on_one_Si": 12, "O_O_bonds": 0}, "structure_from_the_learned_potentials": {"cell_angstrom": [10.5, 10.5, 30.0], "elements": "O O Si Si Si O O O Si O O Si O O Si O Si O Si Si O O O O O Si O Si O O O O Si O Si Si O O Si O O O O Si O O O O O O Si O O Si O O O O O O Si O Si O Si Si O O O Si Si O O O O O O O Hf O O Hf O Hf O Hf Hf O Hf O Hf Hf O O Hf O O O Hf O O O O O O Hf O O Hf O O Hf O O Hf O Hf O Hf O Hf Hf Hf O Hf O Hf O O O Hf O O O O O O O O O Hf O O Hf Th O O O O O Th Mg O O Th O O O O Th Mg Th O O O Th", "tags": "1110001110011001101110100001111000000010001001111010111100111110101110002211112111212211122112112221222112211121111121111221221112121211221111121111111111111111111111", "positions_angstrom": [[4.193, 0.245, 11.065], [10.436, 1.196, 9.566], [0.712, 6.053, 11.232], [5.177, 0.056, 7.13], [10.236, 8.836, 7.516], [8.065, 0.122, 8.829], [2.142, 3.181, 13.359], [1.9, 10.003, 10.547], [6.326, 1.723, 12.582], [1.141, 4.42, 7.91], [4.697, 5.555, 5.95], [1.094, 3.019, 12.096], [9.092, 9.382, 13.688], [2.021, 5.082, 5.545], [1.091, 3.98, 6.343], [7.602, 8.271, 11.695], [2.16, 2.966, 14.968], [6.965, 6.523, 7.093], [9.405, 10.47, 9.716], [4.677, 4.004, 9.508], [1.241, 6.389, 9.738], [5.476, 10.496, 8.693], [7.997, 6.864, 9.468], [4.266, 1.364, 6.731], [8.49, 2.088, 7.1], [3.159, 6.142, 6.075], [2.283, 10.496, 5.76], [5.134, 0.989, 9.972], [0.737, 4.438, 11.37], [1.834, 2.106, 10.949], [5.374, 4.369, 10.923], [9.384, 10.019, 6.72], [2.674, 8.983, 6.273], [4.204, 9.258, 6.851], [2.622, 1.268, 6.743], [8.585, 3.684, 6.757], [8.774, 4.814, 7.937], [2.877, 6.382, 7.663], [1.527, 0.951, 9.821], [6.706, 0.15, 6.524], [2.934, 7.616, 5.392], [1.292, 8.655, 7.105], [3.899, 8.489, 12.297], [8.154, 0.487, 7.251], [1.854, 2.555, 6.165], [9.079, 10.34, 11.262], [3.188, 4.619, 9.546], [2.3, 10.251, 13.14], [4.548, 2.39, 9.368], [9.471, 7.399, 7.323], [1.381, 6.426, 13.964], [7.084, 4.106, 6.166], [7.615, 5.571, 11.755], [8.19, 9.636, 12.395], [6.322, 1.527, 10.954], [1.61, 6.753, 12.367], [10.009, 3.853, 5.91], [5.543, 4.683, 8.313], [0.832, 7.763, 14.729], [9.789, 6.791, 11.382], [8.227, 6.902, 11.058], [6.965, 3.302, 12.767], [3.034, 9.786, 11.746], [2.164, 1.002, 8.303], [6.296, 4.734, 12.18], [2.068, 5.464, 8.726], [10.238, 2.501, 12.832], [10.194, 10.025, 15.998], [7.187, 0.35, 12.981], [8.352, 6.4, 7.956], [6.032, 5.204, 6.84], [10.206, 9.215, 9.097], [9.379, 3.297, 22.964], [1.873, 10.157, 22.345], [7.492, 0.719, 20.384], [4.584, 1.379, 20.952], [1.986, 1.82, 20.88], [9.826, 3.19, 18.778], [3.316, 8.558, 22.794], [9.096, 8.061, 18.263], [4.77, 6.442, 19.104], [0.217, 4.44, 17.399], [9.958, 8.641, 24.608], [5.845, 3.626, 21.779], [1.904, 1.562, 24.27], [3.085, 1.521, 22.607], [7.846, 9.612, 18.946], [5.024, 5.651, 21.774], [4.797, 7.439, 13.795], [4.133, 3.339, 22.76], [8.69, 1.378, 22.759], [0.64, 0.01, 20.557], [8.366, 8.653, 20.784], [6.814, 4.713, 23.504], [5.945, 0.024, 21.698], [9.108, 4.692, 16.335], [9.77, 6.991, 22.723], [7.216, 7.704, 24.535], [5.941, 6.577, 23.583], [3.466, 8.088, 20.823], [9.884, 10.132, 22.469], [1.509, 3.513, 22.47], [1.985, 8.609, 24.424], [6.739, 2.026, 22.527], [0.664, 3.052, 15.754], [0.63, 6.884, 24.184], [1.727, 6.773, 22.485], [9.944, 1.784, 21.014], [5.781, 7.329, 20.554], [2.257, 5.002, 20.678], [1.896, 4.988, 24.493], [6.065, 4.842, 18.778], [0.269, 6.015, 18.756], [2.668, 7.3, 18.014], [8.109, 2.22, 19.145], [2.164, 0.225, 19.088], [8.724, 5.201, 22.725], [1.792, 3.18, 18.611], [0.665, 3.54, 20.515], [7.279, 3.734, 20.337], [2.164, 6.886, 19.963], [3.027, 5.134, 22.784], [0.516, 3.346, 24.164], [2.222, 9.548, 16.699], [8.386, 8.5, 23.13], [9.9, 1.38, 24.452], [3.474, 2.169, 19.415], [9.743, 5.072, 20.958], [5.844, 9.289, 19.851], [7.383, 10.294, 23.128], [3.475, 5.912, 16.438], [9.92, 5.171, 24.505], [1.437, 5.737, 16.467], [5.4, 8.349, 22.346], [6.629, 8.992, 17.353], [9.977, 0.072, 18.922], [3.946, 6.724, 23.845], [4.312, 10.481, 23.032], [3.299, 3.858, 15.684], [7.397, 6.765, 22.07], [9.29, 6.989, 20.028], [4.734, 3.712, 19.807], [4.399, 7.628, 15.876], [0.692, 10.23, 24.058], [5.46, 2.543, 16.133], [4.36, 1.368, 17.852], [5.553, 5.636, 13.287], [7.512, 2.079, 15.2], [0.244, 5.259, 14.019], [2.544, 1.451, 15.399], [0.561, 7.912, 17.034], [3.768, 0.459, 14.271], [5.164, 4.86, 16.94], [6.338, 8.529, 14.239], [9.141, 3.691, 14.373], [0.644, 8.245, 20.156], [2.965, 6.236, 14.415], [7.802, 0.751, 17.702], [5.042, 1.771, 13.541], [4.372, 9.345, 17.544], [0.516, 9.594, 14.094], [0.989, 0.875, 17.232], [6.86, 3.178, 17.845], [5.158, 0.141, 15.722], [7.337, 6.34, 19.486], [7.482, 10.079, 15.482]]}, "structure_after_r2SCAN": {"cell_angstrom": [10.5, 10.5, 30.0], "elements": "O O Si Si Si O O O Si O O Si O O Si O Si O Si Si O O O O O Si O Si O O O O Si O Si Si O O Si O O O O Si O O O O O O Si O O Si O O O O O O Si O Si O Si Si O O O Si Si O O O O O O O Hf O O Hf O Hf O Hf Hf O Hf O Hf Hf O O Hf O O O Hf O O O O O O Hf O O Hf O O Hf O O Hf O Hf O Hf O Hf Hf Hf O Hf O Hf O O O Hf O O O O O O O O O Hf O O Hf Th O O O O O Th Mg O O Th O O O O Th Mg Th O O O Th", "tags": "1110001110011001101110100001111000000010001001111010111100111110101110002211112111212211122112112221222112211121111121111221221112121211221111121111111111111111111111", "positions_angstrom": [[4.219, 0.308, 11.042], [10.444, 1.2, 9.555], [0.752, 6.087, 11.198], [5.177, 0.056, 7.13], [10.236, 8.836, 7.516], [8.065, 0.122, 8.829], [2.29, 3.267, 13.214], [1.933, 10.01, 10.523], [6.42, 1.743, 12.504], [1.141, 4.42, 7.91], [4.697, 5.555, 5.95], [1.174, 3.067, 12.022], [9.172, 9.357, 13.607], [2.021, 5.082, 5.545], [1.091, 3.98, 6.343], [7.612, 8.263, 11.619], [2.347, 3.06, 14.817], [6.965, 6.523, 7.093], [9.413, 10.476, 9.706], [4.678, 4.024, 9.512], [1.222, 6.419, 9.685], [5.476, 10.496, 8.693], [8.022, 6.87, 9.453], [4.266, 1.364, 6.731], [8.49, 2.088, 7.1], [3.159, 6.142, 6.075], [2.283, 10.496, 5.76], [5.162, 1.022, 9.946], [0.745, 4.468, 11.299], [1.88, 2.138, 10.878], [5.397, 4.399, 10.912], [9.384, 10.019, 6.72], [2.674, 8.983, 6.273], [4.204, 9.258, 6.851], [2.622, 1.268, 6.743], [8.585, 3.684, 6.757], [8.774, 4.814, 7.937], [2.877, 6.382, 7.663], [1.536, 0.955, 9.811], [6.706, 0.15, 6.524], [2.934, 7.616, 5.392], [1.292, 8.655, 7.105], [3.994, 8.564, 12.269], [8.154, 0.487, 7.251], [1.854, 2.555, 6.165], [9.113, 10.318, 11.246], [3.188, 4.636, 9.558], [2.357, 10.304, 13.089], [4.567, 2.415, 9.347], [9.471, 7.399, 7.323], [1.548, 6.47, 13.87], [7.084, 4.106, 6.166], [7.709, 5.546, 11.685], [8.201, 9.602, 12.358], [6.39, 1.542, 10.881], [1.732, 6.784, 12.261], [10.009, 3.853, 5.91], [5.543, 4.683, 8.313], [0.954, 7.804, 14.606], [9.842, 6.842, 11.395], [8.288, 6.908, 11.03], [7.057, 3.311, 12.679], [3.086, 9.823, 11.706], [2.164, 1.002, 8.303], [6.381, 4.736, 12.126], [2.068, 5.464, 8.726], [10.361, 2.503, 12.795], [10.409, 10.102, 15.832], [7.262, 0.374, 12.91], [8.352, 6.4, 7.956], [6.032, 5.204, 6.84], [10.206, 9.215, 9.097], [9.658, 3.259, 22.752], [2.152, 10.12, 22.133], [7.775, 0.708, 20.172], [4.866, 1.369, 20.754], [2.26, 1.795, 20.68], [10.108, 3.115, 18.534], [3.595, 8.52, 22.581], [9.329, 8.021, 18.077], [4.997, 6.414, 18.868], [0.452, 4.495, 17.234], [10.237, 8.603, 24.396], [6.129, 3.594, 21.577], [2.183, 1.525, 24.058], [3.364, 1.483, 22.395], [8.111, 9.6, 18.765], [5.301, 5.625, 21.563], [4.989, 7.498, 13.695], [4.412, 3.302, 22.547], [8.97, 1.34, 22.547], [0.916, -0.047, 20.362], [8.642, 8.643, 20.591], [7.094, 4.676, 23.292], [6.222, 0.002, 21.5], [9.306, 4.752, 16.248], [10.049, 6.953, 22.51], [7.496, 7.666, 24.323], [6.22, 6.54, 23.371], [3.734, 8.051, 20.618], [10.163, 10.095, 22.256], [1.788, 3.475, 22.258], [2.264, 8.571, 24.211], [7.022, 1.989, 22.317], [0.86, 3.103, 15.611], [0.909, 6.846, 23.971], [2.006, 6.735, 22.273], [10.217, 1.743, 20.787], [5.999, 7.294, 20.344], [2.532, 4.968, 20.476], [2.175, 4.95, 24.281], [6.319, 4.836, 18.549], [0.544, 6.024, 18.632], [2.894, 7.389, 17.868], [8.351, 2.23, 18.94], [2.452, 0.215, 18.877], [9.003, 5.163, 22.512], [2.07, 3.197, 18.427], [0.933, 3.501, 20.317], [7.56, 3.746, 20.143], [2.384, 6.858, 19.798], [3.306, 5.096, 22.572], [0.795, 3.308, 23.952], [2.485, 9.632, 16.455], [8.665, 8.463, 22.918], [10.179, 1.343, 24.24], [3.738, 2.189, 19.244], [10.006, 5.025, 20.748], [6.108, 9.272, 19.682], [7.662, 10.256, 22.916], [3.705, 5.971, 16.324], [10.199, 5.134, 24.292], [1.654, 5.816, 16.327], [5.68, 8.311, 22.134], [6.87, 9.036, 17.191], [10.314, -0.042, 18.7], [4.225, 6.686, 23.633], [4.591, 10.444, 22.819], [3.47, 3.979, 15.518], [7.687, 6.734, 21.847], [9.512, 6.958, 19.853], [5.008, 3.715, 19.613], [4.654, 7.654, 15.752], [0.971, 10.193, 23.846], [5.582, 2.584, 15.937], [4.594, 1.396, 17.675], [5.697, 5.648, 13.259], [7.69, 2.129, 15.05], [0.422, 5.292, 13.923], [2.812, 1.579, 15.28], [0.803, 8.005, 16.911], [3.904, 0.423, 14.192], [5.426, 4.872, 16.712], [6.534, 8.581, 14.06], [9.265, 3.762, 14.275], [0.892, 8.238, 19.996], [3.137, 6.342, 14.307], [8.168, 0.745, 17.525], [5.129, 1.805, 13.448], [4.568, 9.389, 17.41], [0.61, 9.62, 13.954], [1.223, 0.94, 17.066], [7.047, 3.121, 17.667], [5.374, 0.159, 15.582], [7.566, 6.338, 19.269], [7.707, 10.153, 15.38]]}, "run_times": ["melt and quench of 2 cells with the learned potential PET-MAD, 64 runs (166 atoms): 3,061 to 6,061 s each on 4 vCPUs (AMD EPYC, Intel Xeon).", "r²SCAN relaxation, 127 runs (166 atoms): 162 to 914 s each on 16 vCPUs (AMD EPYC, Intel Xeon).", "HSE06 single point, 4 runs (166 atoms): 492 to 948 s each on 16 vCPUs (AMD EPYC, Intel Xeon)."]}